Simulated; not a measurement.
{"formula": "CaBeSi2O6", "space_group": "C2/c", "property": "effective masses", "method": {"name": "r²SCAN without spin–orbit coupling or phonons, as the bare bands' conductivity masses, averaged over each edge's carriers at 300 K", "program": "The DFT code and BoltzTraP2 26.3.1", "known_error": "We have no test on bands as narrow as its holes', whose masses depend strongly on the functional, and whose real carriers often hop as small polarons, while in our tests the electrons' masses of 12 semiconductors were 8% off HSE06's."}, "notes": ["A carrier's mass is the harmonic mean over directions.", "The distance to the next band is the least at one k-point, among the states within 0.1 eV of the edge.", "Coordinates of k are in the reciprocal axes of the conventional cell.", "The remaining notes are on the crystal's structure and ground state.", "The gap in r²SCAN is typically 20 to 30% too narrow, by our tests."], "values": {"electron_mass_mₑ": 0.54, "electron_masses_by_direction_mₑ": {"along b": 0.52, "along c": 0.54, "normal to the bc plane": 0.54}, "electron_density_of_states_mass_mₑ": 0.53, "effective_density_of_conduction_states_at_300_K_per_cm3": 9.6e+18, "conduction_bottom_at": "Γ", "distance_to_the_next_conduction_band_eV": 1.64, "hole_mass_mₑ": 3.5, "hole_masses_by_direction_mₑ": {"at 16° from the normal to the bc plane": 1.7, "at 16° from c": 6.0, "along b": 9.3}, "hole_density_of_states_mass_mₑ": 5.5, "effective_density_of_valence_states_at_300_K_per_cm3": 3.3e+20, "valence_top_at": "zone-boundary point k = (0, 1, 0)", "distance_to_the_next_valence_band_eV": 0.0}, "structure": {"cell": {"a": 9.79, "b": 9.598, "c": 5.443, "beta": 115.25}, "sites": [["Ca", "4e", 0, 0.1231, 0.25], ["Be", "4e", 0, 0.7958, 0.25], ["Si", "8f", 0.1948, 0.4169, 0.152], ["O", "8f", 0.0948, 0.2792, 0.0381], ["O", "8f", 0.1216, 0.0985, 0.7072], ["O", "8f", 0.1584, 0.4726, 0.4036]], "relaxed_in": "r²SCAN", "starting_structure": "a calculated one from the Alexandria database"}, "ground_state": {"method": "r²SCAN", "program": "dft", "energy_above_hull_meV_per_atom": 36, "magnetic_order": "none"}, "run_times": {"this_property": ["r²SCAN single point with band energies, 5 runs (20 atoms, 40 k-points): from 7 s (bands at 304 k-points) to 21 s (bands at 320 k-points) on 16 vCPUs, summing to 76 s.", "BoltzTraP2, band interpolation and Boltzmann transport (20 atoms, 6 bands, 581 irreducible k-points): 7 s on 4 vCPUs (AMD EPYC).", "Together these used 21 vCPU-minutes."]}}